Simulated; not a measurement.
{"step": "SiH2I2* → SiHI2* + H*", "covered_by": "I*, 7 in the cell, or 6.3 a nm²", "face": "CoSi₂(111)", "about": "Part of a network of reactions for the thermal atomic layer deposition of CoSi2 on itself. The slab was cut from the crystal at rev-vdW-DF2's lattice (a = 5.349 Å), and is 10.7 Å thick, with its lowest 50% of atoms held and Si outermost. In rev-vdW-DF2 it had the lowest surface energy of 18 endings of 9 low-index faces that aren't polar, each in its smallest cell, at chemical potentials midway between those of the film's equilibria with its two neighbouring solids. In rev-vdW-DF2's tests of this slab with Cl, CO and an adatom, a finer k-mesh than the energies' moved an energy of adsorption by up to 0.02 eV (1.6%), a wider cell (where the site was the same) by 0.01 eV (1.2%), and more held layers by 0.09 eV (7.5%), where the percentages are of those energies' mean size.", "method": "Plane-wave PAW DFT in our DFT code. rev-vdW-DF2 made the structures and vibrations, from starts that learned potentials proposed, and r²SCAN+rVV10, optB88-vdW and RPBE are single points on those structures. optB88-vdW is close kin to rev-vdW-DF2, so their agreement shows little. RPBE has no dispersion, so it binds large fragments too weakly, to the slab and to each other. A star marks what is adsorbed. Energies are electronic, with no zero-point energy unless they say so. PET-MAD ran with D3 dispersion. The slab is Co36Si72, with its lowest 54 atoms held, in a cell of 1.12 nm² by 30 Å, with a dipole correction. Its k-mesh is 2×2 shifted for structures and 3×3 shifted for energies, which are extrapolated from a Gaussian smearing of 0.2 eV. Each energy had a search for lower electronic states. rev-vdW-DF2's also tested for a magnet, and the other methods have spin only where it found one. In a bond or a structure the slab's atoms are marked (s) and the layer's (l), and z is from the slab's highest atom under the layer alone. Atoms count as bonded within 1.22 times the sum of their covalent radii plus 0.1 Å, and hollows of different stacking aren't told apart. Wavenumbers are with the slab held still, so by the reduced mass the stretch of a bond to one of its atoms is too low, by up to about half where that atom is much the lighter. The layer is held still too, so the stretch of a heavy atom's bond to one of its light atoms can be several times too low. The layer's copies are spectators, and whatever the equation names is added to them. Every structure has that same count, which stay whole on the slab but are arranged anew, and its energy is taken against the layer alone, as its own search arranged it, which needn't be the lowest way. What is added can squeeze the spectators into the rest of a small cell, which can cost more than on a wide face at this coverage. Only a metal atom that is added, bare or in a complex, may bond to spectators, and not if one of its ligands is their like. Any other bond to one counts as another species, and so as another step. Whether such a layer would form, or last at a process's temperature, isn't tested here. Each reactant and product is at its lowest found, in a cell of its own with the whole layer. But SiH2I2* was sought by landing the free molecule, so a lower form may lie behind a barrier. A path may pass through such a form, and the values still count from the given one.", "the_layer_alone_in_rev-vdW-DF2": {"copies_by_their_bonds": {"I to 1 Co and 1 Si": 7}}, "search": "The learned potential PET-MAD began 18 scans and 40 guesses with the bonds half made, tried tops in 112 further arrangements of the spectators, and refined the lowest. DFT tried 3 of its lowest paths, and a lower one may exist. Moves between sites, of the spectators too, are taken to be faster than the step.", "known_errors": ["Against 15 barriers of small molecules on Ru, Rh, Ir and NiAl, derived from measurements (three are those of functionals that match molecular beams, one of them RPBE), the mean absolute error was 0.41 eV (46% of the mean size) in rev-vdW-DF2, 0.50 (55%) in r²SCAN+rVV10, 0.35 (39%) in optB88-vdW and 0.16 (18%) in RPBE. On average rev-vdW-DF2 put the 7 from the gas 0.56 eV (77%) too low, the 5 splittings on the surface 0.29 eV (31%) too low and the 3 recombinations 0.28 eV (22%) too high. In rev-vdW-DF2, 29 differences between them of over 0.2 eV (0.87 on average) were 58% off, and 86% had the right sign. So rev-vdW-DF2 missed our pass mark (0.2 eV and 25%, with differences under 50% off and 85% right in sign). RPBE met it. Trends between faces are barely tested. No measured case had a halogen, a precursor or a large ligand, or was on Mo or a silicide.", "That check is of clean faces. Among spectators only two values were checked, water's binding among O on Ru and CO's barrier to burning among O on Rh (with 0.44 of a layer, against the measured 0.5), and the mean absolute error was 0.18 eV (20% of the mean size) in rev-vdW-DF2, 0.33 (37%) in r²SCAN+rVV10, 0.18 (21%) in optB88-vdW and 0.27 (30%) in RPBE. These are too few for a pass.", "A lower arrangement may exist. A fragment that is no step's reactant has seldom had such a start.", "Of 161 random states and tops on covered faces, a search twice as long from another seed found one lower by over 0.1 eV for 29 (18%), by 1.12 eV at most, and only a higher one for 25. It found one for 1 of the 2 that had none.", "In 14 random cases with no spin in the narrower cells, VASP's r²SCAN+rVV10 gave the saddles' heights over their two ends within 0.008 eV of this program's on average (1.0% of their mean size), and 0.04 eV at worst."], "outcome": "The top is a saddle that was converged on DFT's forces, with a negative curvature along its mode. DFT relaxations from its two sides gave the structures before and after it. Those could stop at 0.05 eV/Å, so either may be a shelf and no true minimum.", "top_above_the_reactants_eV": {"covered": {"rev-vdW-DF2": 0.91, "r²SCAN+rVV10": 0.98, "optB88-vdW": 1.02, "RPBE": 1.31, "range": "0.40 eV, 38% of their mean size (0.11 eV without RPBE)"}, "clean": {"rev-vdW-DF2": 0.33, "r²SCAN+rVV10": 0.27, "optB88-vdW": 0.37, "RPBE": 0.25}}, "top_above_the_free_molecule_eV": {"covered": {"rev-vdW-DF2": 0.39, "r²SCAN+rVV10": 0.32, "optB88-vdW": 0.41, "RPBE": 1.82, "range": "1.50 eV, 204% of their mean size (0.09 eV without RPBE)", "signs": "agree"}, "clean": {"rev-vdW-DF2": -0.2, "r²SCAN+rVV10": -0.27, "optB88-vdW": -0.26, "RPBE": 0.49}}, "top_above_the_products_eV": {"covered": {"rev-vdW-DF2": 0.96, "r²SCAN+rVV10": 1.11, "optB88-vdW": 0.93, "RPBE": 0.8, "range": "0.31 eV, 33% of their mean size (0.18 eV without RPBE)"}, "clean": {"rev-vdW-DF2": 1.51, "r²SCAN+rVV10": 1.68, "optB88-vdW": 1.37, "RPBE": 1.18}}, "reaction_energy_eV": {"covered": {"rev-vdW-DF2": -0.05, "r²SCAN+rVV10": -0.13, "optB88-vdW": 0.1, "RPBE": 0.51, "range": "0.64 eV, 324% of their mean size (0.23 eV without RPBE)", "signs": "differ"}, "clean": {"rev-vdW-DF2": -1.18, "r²SCAN+rVV10": -1.42, "optB88-vdW": -1.0, "RPBE": -0.93}}, "rise_of_the_top_from_the_clean_face_eV": {"rev-vdW-DF2": 0.6, "r²SCAN+rVV10": 0.58, "optB88-vdW": 0.67, "RPBE": 1.34, "range": "0.76 eV, 95% of their mean size (0.09 eV without RPBE)", "signs": "agree"}, "rates": {"about": "By transition-state theory, at kT/h over the highest in free energy of the top and the two sides, with no tunnelling, diffusion or count of equivalent paths. Where two fragments meet, a constant is per site, and is to be multiplied by both coverages. The adsorbate's atoms vibrate harmonically on a rigid slab, with imaginary modes and those under 50 cm⁻¹ raised to that, which understates the entropy of what is loosely bound. They leave out the layer's own vibrations and the entropy of its arrangements.", "°C": [200, 300, 400], "forward": {"rev-vdW-DF2_zero_point_change_to_the_top_eV": -0.13, "rev-vdW-DF2_prefactor_over_the_top_at_300_°C_per_s": "1.0e+13", "log10_rate_constant_per_s": {"rev-vdW-DF2": [4.5, 6.1, 7.2], "r²SCAN+rVV10": [3.9, 5.5, 6.7], "optB88-vdW": [3.4, 5.1, 6.4], "RPBE": [0.3, 2.6, 4.2], "range": [4.2, 3.5, 3.0], "range_without_RPBE": [1.1, 1.0, 0.8]}}, "backward": {"rev-vdW-DF2_zero_point_change_to_the_top_eV": -0.09, "rev-vdW-DF2_prefactor_over_the_top_at_300_°C_per_s": "2.5e+13", "log10_rate_constant_per_s": {"rev-vdW-DF2": [4.0, 5.7, 6.9], "r²SCAN+rVV10": [2.5, 4.5, 5.8], "optB88-vdW": [4.4, 6.0, 7.2], "RPBE": [5.7, 7.1, 8.1], "range": [3.2, 2.6, 2.3], "range_without_RPBE": [1.9, 1.5, 1.4]}}, "from_the_gas": {"about": "Of an ideal gas that is trapped at every collision, and then either leaves or takes this step, on 15 sites a nm². It assumes a free way to where the path begins, which may be a ready hole in the layer, so the real chance may be orders of magnitude lower.", "collisions_per_site_and_s_at_10_Pa": [4800.0, 4400.0, 4000.0], "log10_chance_per_collision_if_the_way_in_is_free": {"rev-vdW-DF2": [-7.4, -6.7, -6.1], "r²SCAN+rVV10": [-6.6, -6.0, -5.5], "optB88-vdW": [-7.6, -6.8, -6.2], "RPBE": [-22.7, -19.3, -16.8], "range": [16.1, 13.3, 11.3], "range_without_RPBE": [1.0, 0.8, 0.7]}}}, "in_rev-vdW-DF2": {"apart": {"SiH2I2*": "it lies clear of the slab", "H*": "H to 1 Co and 1 Si", "SiHI2*": "Si to 1 Si"}, "along_the_path": {"before": {"eV_against_the_top_on_the_structures_mesh": -0.9, "parting_Si2–H3_Å": 1.49, "bonded": "it lies clear of the slab"}, "top": {"eV_against_the_top_on_the_structures_mesh": 0.0, "parting_Si2–H3_Å": 2.01, "bonded": "H to 1 Si"}, "after": {"eV_against_the_top_on_the_structures_mesh": -0.8, "parting_Si2–H3_Å": 3.01, "bonded": "Si to 1 Si; H to 1 Co and 1 Si"}}, "at_the_top": {"bonds_to_the_slab_Å": {"H3–Si(s)": [1.78]}, "own_bonds_Å": {"I1–Si2": 2.53, "Si2–H4": 1.5, "Si2–I5": 2.53}, "bader_charge_e": -0.43, "bader_charges_e": {"I1": -0.44, "Si2": 1.38, "H3": -0.3, "H4": -0.63, "I5": -0.44}, "work_function_eV": {"the_layer_alone": 4.33, "with_it": 4.81}, "wavenumbers_cm-1": "982i 20 36 41 46 48 83 111 290 314 574 716 739 990 2046", "to_the_nearest_spectators_Å": ["Si2–I(l) 3.44", "Si2–I(l) 3.58", "I1–I(l) 3.73"], "structure_Å": "I1 0.00 0.00 4.78; Si2 -1.86 -0.46 3.13; H3 -1.37 -0.02 1.23; H4 -2.79 0.61 3.62; I5 -2.94 -2.60 3.96; Si(s) -2.52 -0.61 0.00; I(l) -5.06 0.14 2.02; I(l) 0.50 -2.93 2.05; I(l) 2.50 0.24 2.03"}}, "notes": ["On the clean face, the saddle's mode hardly changes the reacting Si–H distance, so it's mainly another motion, such as a turn, a slide or an approach to the slab.", "In RPBE the reactant lies above the free molecule at this structure, so barriers and rates from that state mean little there."], "doubts": ["Some of these results are doubtful; see the notes after them."], "notes_on_the_results": {"doubts": ["In rev-vdW-DF2 2 of 6 starts of SiHI2* on the clean face didn't stay as they were. The lowest of those became SiHI* + I*, 0.36 eV below the given state, which may be short-lived."]}, "run_times": ["a search for a fragment's layers with the learned potential PET-MAD (119 atoms): 2,226 s on 16 vCPUs (AMD EPYC).", "anneals by molecular dynamics, and relaxations with a learned potential, and not DFT (115 atoms): 109 s on one shared H100.", "relaxations with a learned potential, and not DFT (115 atoms): 2 s on one shared H100.", "rev-vdW-DF2 relaxation of a slab in our DFT code, 4 runs (115 atoms): 82 to 118 s each on 16 vCPUs (AMD EPYC).", "rev-vdW-DF2 single point on a slab in our DFT code, with a search for lower electronic states, 4 runs (115 to 120 atoms): 57 to 1,014 s each on 16 vCPUs (AMD EPYC, Intel Xeon).", "a search for a fragment's poses with the learned potential PET-MAD (113 atoms): 597 s on 16 vCPUs (AMD EPYC).", "a search for a step's saddles with the learned potential PET-MAD, 2 runs (113 to 120 atoms): 2,567 to 2,902 s each on 16 vCPUs (AMD EPYC).", "a search for a fragment's poses among spectators with the learned potential PET-MAD (120 atoms): 849 s on 16 vCPUs (Intel Xeon).", "rev-vdW-DF2 search for a saddle and its ends in our DFT code, with the learned potential PET-MAD choosing the steps (120 atoms): 1,519 s on 16 vCPUs (AMD EPYC).", "r²SCAN+rVV10 single point on a slab in our DFT code, with a search for lower electronic states, 2 runs (115 to 120 atoms): 259 to 411 s each on 16 vCPUs (AMD EPYC, Intel Xeon).", "optB88-vdW single point on a slab in our DFT code, with a search for lower electronic states, 2 runs (115 to 120 atoms): 78 to 117 s each on 16 vCPUs (Intel Xeon).", "RPBE single point on a slab in our DFT code, with a search for lower electronic states, 2 runs (115 to 120 atoms): 41 to 60 s each on 16 vCPUs (AMD EPYC).", "rev-vdW-DF2 force constants of an adsorbate by finite differences in our DFT code (120 atoms): 605 s on 16 vCPUs (AMD EPYC)."]}